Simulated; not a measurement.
{"formula": "Y(OH)Se", "space_group": "P2_1/m", "property": "Bader charges", "method": {"name": "r²SCAN, with Bader's analysis of the density", "program": "our DFT code", "known_error": "In our tests on over 100 crystals, our DFT code's and VASP's mean charges of an element differed by 0.01 e in the median, and by about 0.3 e at most, in perchlorates, where our DFT code's match a calculation with all the electrons."}, "notes": ["A Bader charge is not an oxidation state: in a salt it's usually smaller, and in an alloy it also counts how the atoms share the space.", "Our own script averages the atoms' charges, and gives any maximum of the density on a bond between two like atoms of a non-metal or metalloid to those atoms.", "The remaining notes are on the crystal's structure and ground state.", "The gap in r²SCAN is typically 20 to 30% too narrow, by our tests."], "values": {"mean_charges_e": {"Y": 2.13, "O": -1.37, "H": 0.59, "Se": -1.35}, "mean_basin_volumes_Å3": {"Y": 14.1, "O": 15.0, "H": 2.5, "Se": 35.6}}, "structure": {"cell": {"a": 5.707, "b": 4.007, "c": 6.441, "beta": 114.33}, "sites": [["Y", "2e", 0.147, 0.25, 0.2792], ["O", "2e", 0.8315, 0.25, 0.9049], ["H", "2e", 0.6568, 0.25, 0.895], ["Se", "2e", 0.6861, 0.25, 0.3532]], "relaxed_in": "r²SCAN", "starting_structure": "a calculated one, made by putting other elements into a structure from the Materials Project or the Crystallography Open Database and relaxing it with the learned potential PET-OMat"}, "ground_state": {"method": "r²SCAN", "program": "our DFT code", "energy_above_hull_meV_per_atom": 0, "magnetic_order": "none"}, "run_times": {"this_property": ["Our DFT code, r²SCAN single point with Bader charges (8 atoms, 294 k-points): 15 s on 4 vCPUs (Intel Xeon)."]}}